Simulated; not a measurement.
{"formula": "Pa2AsN2", "space_group": "P-3m1", "property": "electric field gradients and quadrupole couplings", "method": {"name": "r²SCAN", "program": "dft", "known_error": "In our tests on 74 crystals, none a known magnet or with a U, 83 quadrupole couplings lay typically 10% from the measured ones, but small ones can be far off, and in four salts with nearly degenerate d orbitals Fe's Mössbauer splittings were mostly 1.6 to 3 times too large."}, "notes": ["The gradients are for atoms at rest. Vzz is the tensor's principal value of largest size. A coupling is the size of eQVzz/h, for the isotope's tabulated quadrupole moment Q (Stone, IAEA, INDC(NDS)-0833, 2021).", "Spin–orbit coupling is left out, which can move the gradients at and beside Pa. In our tests it moved some heavy elements' by next to nothing, and Bi's in Bi₂Se₃ by over half.", "The gradients are those of the magnetic state, whose order, uneven filling of the orbitals or slight distortion can give a site a gradient or an asymmetry that the structure's symmetry forbids. Where it makes a site's atoms differ, the largest is given. An NQR line leaves out the hyperfine field of that order, which would split it.", "The remaining notes are on the crystal's structure and ground state.", "Few compounds of Pa have been made, so a missing competing phase is likelier than usual.", "DFT can miss strong correlation in the 5f bands of protactinium, so the real states at the Fermi level may be quite different."], "caution": "Some of these results are doubtful; see the notes after them.", "structure": {"cell": {"a": 3.894, "c": 6.811}, "sites": [["Pa", "2d", "1/3", "2/3", 0.2888], ["As", "1a", 0, 0, 0], ["N", "2d", "1/3", "2/3", 0.6223]], "relaxed_in": "r²SCAN", "starting_structure": "a guess, made by putting other elements into another crystal's structure, and relaxing or resizing it with learned potentials"}, "values": {"sites": {"Pa": {"Vzz_1e21_V_per_m2": null}, "As": {"Vzz_1e21_V_per_m2": 1.54, "asymmetry": 0.0, "Vzz_axis": "along c", "isotope": "75As", "quadrupole_coupling_size_MHz": 11.5, "highest_NQR_line_MHz": 5.77}, "N": {"Vzz_1e21_V_per_m2": -0.54, "asymmetry": 0.0, "isotope": "14N", "quadrupole_coupling_size_MHz": 0.267, "highest_NQR_line_MHz": 0.2}}}, "ground_state": {"method": "r²SCAN", "program": "dft", "energy_above_hull_meV_per_atom": 0, "magnetic_order": "ferromagnetic", "kind_of_order_is_decided_in_this_method": false}, "notes_on_the_results": {"notes": ["In 10²¹ V/m², Vzz comes out as +7.9 (asymmetry 0.00) at Pa. That isn't given as a value, since the f shell may be partly filled, and this calculation can't be relied on for which of its orbitals are filled.", "By Löwdin's projections, As's p orbital along the axis of Vzz holds 1.18 electrons, and the two across it 1.22 each on average. These counts move charge from anions to cations, so they compare only between sites with like neighbours, and to about 0.03 electron. In our tests an imbalance of under 0.2 electron followed the gradient poorly.", "At N, a coarser mesh of k-points may change the gradient by up to a quarter, or by 0.04 × 10²¹ V/m² where it is small.", "The remaining notes are on the crystal's structure and ground state.", "The magnetic order is undecided, since the lowest states are too close to rank with confidence. DFT often gives a metal weak moments that the real one lacks, so this one's may not be real.", "Spin–orbit coupling takes the ground state's density of states at the Fermi level from 0.36 to 0.46 per eV per atom."]}, "run_times": {"this_property": ["r²SCAN single point with electric field gradients, 2 runs (5 atoms, spin-polarised): 17 s (2,560 k-points) and 58 s (5,184 k-points) on 16 vCPUs.", "r²SCAN single point (5 atoms, 1,352 k-points, spin-polarised): 70 s on 4 vCPUs (Intel Xeon).", "Together these used 25 vCPU-minutes."]}}